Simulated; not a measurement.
{"film": "amorphous Ga–Zn oxide (Ga:Zn = 2:1)", "defect": "one added H", "method": "Plane-wave PAW DFT in VASP 6.6.1, with the potentials In_d, Ga_d_GW, Zn, O and H, at 450 eV, in a periodic amorphous cell of about 72 metal atoms, made self-consistent at the one k-point (¼, ¼, ¼). Each run begins with a rough one in PBEsol, which in a charged cell gives a BRMIX warning, as it starts from neutral atoms. Every run is a single point at a structure that r²SCAN relaxed in our DFT code, in a cell that a learned potential had quenched. A defect's structure is a minimum from a search about one site. It needn't be the lowest there, nor its charge the stable one. The cell has one defect for about 100 O, and a uniform background cancels any charge. Its O are matched to the perfect film's by the least movement, which also names any vacant site, and a distance from the defect is from the nearest of that site and its H. The O K edge is the absorption of X-rays by one O's 1s electron, in the dipole approximation, as the mean of three polarisations. The cell is made self-consistent, without spin, with a whole 1s electron or half of one taken from that O and from the cell, in the meta-GGA r²SCAN or LAK. With that density held, the empty levels are found at four special k-points. A line's energy is its level, plus the cost in total energy of the whole hole in the same functional, plus one constant for each method, which puts crystalline ZnO's highest peak at 537.6 eV, the median of seven published spectra, which span 1.1 eV. Lines are Gaussians, 1 eV wide at half height, and there are no vibrations or excitations of a second electron. Everything is for 528 to 548 eV. The edge is where the cross-section first reaches 0.25 Mb, the mean energy is weighted by it, and a peak is a maximum that stands out by 3% of the highest. An initial-state shift is the depth of r²SCAN's 1s level with no hole, less the mean in the perfect cell. For that, the levels of the half of the atoms that lie furthest from the defect are aligned with the perfect cell's. The O is the hydroxyl's, or at a vacancy the one within 4 Å whose level the vacancy changes most, up or down. It's compared with the O at the same site of the perfect film. A film's spectrum would be the mean over all its O. The initial-state shifts aren't corrected for the charged defect's periodic images or background. In, Ga and Zn count as bonded to O within 2.65, 2.35 and 2.5 Å, and to H within 2.45, 2.2 and 2.25, and H to O within 1.3.", "film's_making": "The film is modelled by 8 cubic, periodic and stoichiometric cells of 168 atoms, with no surface and no hydrogen of their own. A learned potential cooled each from a melt, at 10 K/ps from 1,900 to 700 K, at no pressure. r²SCAN relaxed the cells to zero pressure, though a cube keeps a shear stress of about 1 GPa, and aged them: it put a vacancy (neutral, and +2) or a proton at each O, or a hydride beside each metal atom, relaxed, undid that and relaxed again, and kept any form that was over 0.04 eV lower with no O–O or metal–metal bond. A wider search can still find lower ones. A sputtered or ALD film isn't made so, and its structure may differ.", "known_errors": "At three sites in r²SCAN with a whole hole, a 3×3×3 mesh in place of the four k-points changed the cross-section by 1% on average, and moved the edge and peaks by at most 0.1 eV, though a faint peak can come or go. No larger cell was tried, and no second code has repeated a spectrum.", "lab_check": "Six measured peaks of crystalline β-Ga₂O₃, In₂O₃ and Mg(OH)₂ were compared with our nearest ones. On the scale that we had fixed beforehand, from the highest peaks of ZnO and MgO, r²SCAN's with a whole hole were 1.0 eV off on average, or 30% of the peaks' spacing, which misses our bar of 15%. That matched different peaks of MgO, so after seeing the spectra we set the scale here on ZnO alone. On it the miss is 0.5 eV (15%) with a whole hole in either functional, which is no fresh test. Half a hole does as well on the oxides, but gives no separate first peak in the hydroxide. The heights weren't checked, and we found no measured spectrum of a film like these or of a defect.", "series": "O K edges: added H atoms in amorphous Ga–Zn oxide (Ga:Zn = 2:1)", "cell": {"name": "cell 6, site 94", "atoms_with_no_defect": "Ga48 Zn24 O96", "side_Å": 12.84, "film's_density_g/cm³": 5.08}, "charge": "+1", "hydrogen_is": "a hydroxyl", "atoms_within_4_Å_of_the_defect_or_described_below,_by_their_numbers_in_this_cell,_xyz_in_Å": "H 168: 0.00 0.00 0.00; O 124: 0.13 0.97 -0.19; O 74: -0.61 -1.43 0.59; Ga 21: -1.67 1.66 -0.33; Zn 62: -1.36 -0.33 2.02; Ga 25: 1.05 -2.21 0.44; Ga 5: 1.62 1.95 0.49; O 93: 2.47 -1.11 0.86; O 94: -2.59 0.89 1.05; O 107: -2.22 0.91 -1.94; O 128: -0.08 0.69 3.11; O 115: 1.72 -2.48 -1.29; Zn 67: -2.09 -2.61 -0.12; O 84: 0.69 3.16 1.51; Zn 66: -1.17 0.09 -3.41; O 148: 2.44 2.47 -1.06; O 164: 2.92 1.48 1.74; Zn 64: 1.78 1.77 -2.87; O 143: -1.58 3.45 -0.47; Zn 70: 1.50 -1.77 -3.09; Ga 28: 3.24 -0.28 2.29; O 78: -2.84 -2.13 -1.81", "O": "atom 124", "is": "a hydroxyl's O", "neighbours_(and_how_many_O_each_metal_has)": "Ga at 1.90 Å (4 O), Ga at 1.93 Å (4 O); H at 1.000 Å", "from_the_defect_Å": 1.0, "in_the_perfect_film": "Ga at 1.80 Å (4 O), Ga at 1.83 Å (4 O)", "moved_from_there_Å": 0.13, "initial-state_shift_in_r²SCAN_eV": 1.38, "of_which_the_change_from_the_perfect_film_eV": 1.86, "absorption_in_the_perfect_film": {"cross-section_in_Mb_at_every_0.5_eV_from_528_eV": {"r²SCAN, whole hole": "0.00 0.00 0.00 0.00 0.00 0.01 0.06 0.14 0.28 0.54 0.90 1.16 1.18 1.05 0.81 0.60 0.63 0.82 0.89 0.76 0.60 0.51 0.46 0.44 0.43 0.45 0.44 0.39 0.35 0.33 0.34 0.34 0.36 0.40 0.42 0.40 0.40 0.42 0.43 0.41 0.41", "r²SCAN, half a hole": "0.00 0.00 0.00 0.00 0.00 0.02 0.06 0.14 0.26 0.44 0.67 0.91 1.15 1.16 0.88 0.71 0.83 1.09 1.14 0.95 0.81 0.69 0.64 0.61 0.61 0.60 0.54 0.47 0.43 0.42 0.42 0.41 0.43 0.46 0.48 0.47 0.47 0.47 0.45 0.45 0.45", "LAK, whole hole": "0.00 0.00 0.00 0.00 0.00 0.01 0.06 0.14 0.29 0.57 0.93 1.17 1.18 1.01 0.77 0.58 0.64 0.81 0.86 0.73 0.57 0.48 0.43 0.42 0.42 0.43 0.43 0.38 0.35 0.33 0.34 0.35 0.37 0.40 0.41 0.39 0.39 0.41 0.41 0.39 0.39"}, "peaks_in_eV_(and_Mb)": {"r²SCAN, whole hole": "533.8 (1.19), 536.9 (0.90)", "r²SCAN, half a hole": "534.3 (1.20), 536.8 (1.17)", "LAK, whole hole": "533.7 (1.20), 536.9 (0.86)"}, "edge_eV": {"r²SCAN, whole hole": 531.91, "r²SCAN, half a hole": 531.98, "LAK, whole hole": 531.89}, "mean_energy_eV": {"r²SCAN, whole hole": 538.44, "r²SCAN, half a hole": 538.75, "LAK, whole hole": 538.4}}, "absorption_with_the_defect": {"cross-section_in_Mb_at_every_0.5_eV_from_528_eV": {"r²SCAN, whole hole": "0.00 0.00 0.00 0.00 0.00 0.00 0.00 0.00 0.00 0.00 0.01 0.04 0.15 0.44 0.84 1.09 1.13 1.00 0.83 0.73 0.86 1.22 1.47 1.31 1.11 0.93 0.69 0.56 0.52 0.51 0.53 0.52 0.46 0.41 0.38 0.39 0.38 0.34 0.33 0.34 0.34", "r²SCAN, half a hole": "0.00 0.00 0.00 0.00 0.00 0.00 0.00 0.00 0.00 0.00 0.02 0.06 0.15 0.33 0.56 0.78 0.95 0.98 0.77 0.58 0.69 1.02 1.22 1.19 1.21 1.19 1.04 0.94 0.89 0.89 0.90 0.82 0.68 0.59 0.57 0.55 0.47 0.42 0.42 0.41 0.39", "LAK, whole hole": "0.00 0.00 0.00 0.00 0.00 0.00 0.00 0.00 0.00 0.00 0.01 0.04 0.14 0.42 0.81 1.08 1.15 1.01 0.81 0.71 0.82 1.18 1.45 1.30 1.05 0.88 0.69 0.57 0.53 0.51 0.52 0.52 0.46 0.40 0.37 0.38 0.39 0.35 0.32 0.33 0.33"}, "peaks_in_eV_(and_Mb)": {"r²SCAN, whole hole": "535.8 (1.13), 539.0 (1.47)", "r²SCAN, half a hole": "536.3 (1.00), 539.1 (1.22), 540.2 (1.22)", "LAK, whole hole": "535.9 (1.16), 539.0 (1.45)"}, "edge_eV": {"r²SCAN, whole hole": 534.21, "r²SCAN, half a hole": 534.31, "LAK, whole hole": 534.24}, "mean_energy_eV": {"r²SCAN, whole hole": 539.77, "r²SCAN, half a hole": 540.55, "LAK, whole hole": 539.78}}, "change_from_the_perfect_film_eV": {"edge": {"r²SCAN, whole hole": 2.3, "r²SCAN, half a hole": 2.33, "LAK, whole hole": 2.35}, "mean energy": {"r²SCAN, whole hole": 1.33, "r²SCAN, half a hole": 1.8, "LAK, whole hole": 1.38}}, "run_times": ["r²SCAN ground state, with core levels and field gradients, in VASP, 2 runs (168 to 169 atoms): 411 to 504 s each on 16 vCPUs (Intel Xeon).", "r²SCAN single point with a core hole, and its absorption at that density, in VASP, 2 runs (168 to 169 atoms): 1,922 to 3,135 s each on 16 vCPUs (AMD EPYC).", "r²SCAN single point with half a core hole, and its absorption at that density, in VASP, 2 runs (168 to 169 atoms): 1,911 to 2,236 s each on 16 vCPUs (AMD EPYC).", "LAK single point with a core hole, and its absorption at that density, in VASP, 2 runs (168 to 169 atoms): 1,508 to 2,064 s each on 16 vCPUs (AMD EPYC, Intel Xeon).", "LAK ground state, with core levels and field gradients, in VASP, 2 runs (168 to 169 atoms): 612 to 666 s each on 16 vCPUs (Intel Xeon)."]}